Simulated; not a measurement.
{"formula": "CaLaGaO4", "space_group": "Pnma", "property": "lattice thermal conductivity", "of": {"temperature_K": 300}, "method": {"name": "the phonons' Boltzmann equation with three-phonon, four-phonon and isotope scattering, and wave-like tunnelling between branches, on forces from r²SCAN", "program": "The DFT code, phono3py 4.13 and FourPhonon 1.3, with our own scripts for the force constants", "known_error": "In our test of r²SCAN near 300 K on 44 crystals that are bonded in three dimensions, it lay typically 13% above single crystals' measured values and 50% above polycrystals', and one in ten was off by a factor of 2."}, "notes": ["The conductivity is a mean over directions, for the perfect lattice as it is at 0 K, whether or not that survives to this temperature.", "The force constants were fitted to the forces in 50 randomly displaced supercells, with Born charges found by perturbation theory with r²SCAN.", "The strongest bonds set the cubic forces' share, which says little of a loosely held atom.", "The carriers' medians are weighted by the heat that each mode carries, and that of the free path needn't be the product of the other two. These medians follow whichever modes still carry the heat, so more scattering can raise them.", "Branches are counted from the lowest at each wavevector.", "The phonons' mesh has 189 wavevectors, and a listed mode's share of the heat is that of all its equivalent wavevectors together. The modes nearest Γ also stand for the longer waves that the mesh misses, so their shares, and those of the lowest frequencies, depend on the mesh.", "Tunnelling between branches is in the conductivity, and is left out of the shares of the heat and of the medians.", "The grains' walls are taken to scatter every phonon. The values by axis within one grain have the bulk crystal's tunnelling.", "Wavevectors q are in the reciprocal axes of the conventional cell.", "The remaining notes are on the crystal's structure and ground state.", "A measured crystal that otherwise matches it is reported with a distortion to a lower symmetry, which the calculated one lacks.", "The gap in r²SCAN is typically 20 to 30% too narrow, by our tests."], "caution": "The crystal's structure or ground state is in some doubt; see the notes after the results.", "values": {"conductivity_W_per_m_K": 6.6, "conductivity_by_axis_W_per_m_K": {"a": 5.0, "b": 8.1, "c": 6.8}, "isotopically_pure_conductivity_W_per_m_K": 6.7, "conductivity_in_100_nm_grains_W_per_m_K": 4.0, "conductivity_by_axis_within_one_100_nm_grain_W_per_m_K": {"a": 2.9, "b": 5.2, "c": 3.9}, "frequency_below_which_heat_is_carried_in_100_nm_grains_cm-1": {"50%": 71, "90%": 197}, "percent_of_heat_by_the_lowest_three_branches_in_100_nm_grains": 52, "lattice_thermal_diffusivity_mm2_per_s": 3.1, "isochoric_heat_capacity_MJ_per_m3_K": 2.17, "heat_carriers": {"median_free_path_nm": 57, "median_speed_km_per_s": 2.8, "median_lifetime_ps": 18, "percent_of_heat_capacity_that_carries_half_the_heat": 0.81}, "frequency_below_which_heat_is_carried_cm-1": {"50%": 54, "90%": 144}, "percent_of_heat_by_frequency_cm-1": {"0 to 50": 45, "50 to 75": 25, "75 to 100": 12, "100 to 125": 5, "125 to 150": 4, "150 to 175": 2, "175 to 200": 1, "200 to 225": 1, "over 225": 5}, "percent_of_heat_by_branch": {"1": 27, "2": 24, "3": 17, "4": 5, "5": 5, "6": 2, "7 to 84": 21}, "modes_that_carry_the_most_heat": [{"branch": 3, "at": "q = (0, 0, 1/9)", "equivalent_wavevectors": 2, "frequency_cm-1": 42, "speed_km_per_s": 5.8, "lifetime_ps": 51, "percent_of_heat": 4.2}, {"branch": 3, "at": "q = (0, 1/7, 0)", "equivalent_wavevectors": 2, "frequency_cm-1": 42, "speed_km_per_s": 5.9, "lifetime_ps": 44, "percent_of_heat": 3.8}, {"branch": 1, "at": "q = (0, 1/7, 1/9)", "equivalent_wavevectors": 4, "frequency_cm-1": 29, "speed_km_per_s": 2.9, "lifetime_ps": 88, "percent_of_heat": 3.4}, {"branch": 2, "at": "q = (1/3, 1/7, 1/9)", "equivalent_wavevectors": 8, "frequency_cm-1": 41, "speed_km_per_s": 2.8, "lifetime_ps": 40, "percent_of_heat": 2.9}, {"branch": 2, "at": "q = (1/3, 0, 1/9)", "equivalent_wavevectors": 4, "frequency_cm-1": 34, "speed_km_per_s": 2.8, "lifetime_ps": 64, "percent_of_heat": 2.9}, {"branch": 1, "at": "q = (1/3, 1/7, 1/9)", "equivalent_wavevectors": 8, "frequency_cm-1": 40, "speed_km_per_s": 2.9, "lifetime_ps": 36, "percent_of_heat": 2.8}, {"branch": 3, "at": "q = (0, 1/7, 1/9)", "equivalent_wavevectors": 4, "frequency_cm-1": 59, "speed_km_per_s": 5.5, "lifetime_ps": 18, "percent_of_heat": 2.5}, {"branch": 1, "at": "q = (1/3, 1/7, 0)", "equivalent_wavevectors": 4, "frequency_cm-1": 33, "speed_km_per_s": 2.7, "lifetime_ps": 52, "percent_of_heat": 2.2}], "heat_capacity_weighted_anharmonic_linewidth_percent_of_frequency": 1.6, "cubic_forces_at_classical_thermal_displacements_percent_of_harmonic": 17, "four_phonon_percent_of_heat_carrying_phonons_scattering": 3, "tunnelling_percent_of_conductivity": 4}, "structure": {"cell": {"a": 11.805, "b": 6.864, "c": 5.343}, "sites": [["Ca", "4a", 0, 0, 0], ["La", "4c", 0.2201, 0.25, 0.4874], ["Ga", "4c", 0.4107, 0.25, 0.9315], ["O", "4c", 0.0521, 0.25, 0.7263], ["O", "4c", 0.4098, 0.25, 0.271], ["O", "8d", 0.1611, 0.54, 0.2704]], "relaxed_in": "r²SCAN", "starting_structure": "a measured one from the Crystallography Open Database"}, "ground_state": {"method": "r²SCAN", "program": "dft", "energy_above_hull_meV_per_atom": 0, "magnetic_order": "none"}, "notes_on_the_results": {"notes": ["The conductivity would be 3% higher without four-phonon scattering, and unchanged in the relaxation-time approximation.", "Our own correction for the longest sound waves, which phono3py's mesh samples poorly, gives 15% of the conductivity.", "Tunnelling isn't calculated again for the mean values without four-phonon scattering, with one isotope of each element and in grains, but is held at 0.29 W/(m K).", "By the fitted force constants, the lowest optical mode at Γ is 70 cm⁻¹, moving the atoms mostly along b, with 79% of its kinetic energy on La and 12% on Ga; and the lowest mode of the waves that double the cell, at q = (1/2, 0, 0), is 40 cm⁻¹, moving the atoms mostly along b, with 48% of its kinetic energy on La, 22% on Ga, 18% on O and 11% on Ca.", "A separate calculation of its harmonic spectrum, by frozen waves, found no imaginary mode at its own wavevectors.", "The remaining notes are on the crystal's structure and ground state.", "The crystal's relaxation began in space group Pna2_1 with 28 atoms in the primitive cell, and ended within 0.03 Å of the higher symmetry of space group Pnma.", "Learned potentials relaxed some other structures of this formula and put them higher, and DFT didn't calculate them, so one may still be lower."]}, "run_times": {"this_property": ["Drawing of randomly displaced supercells: 2 s on 4 vCPUs (AMD EPYC).", "r²SCAN single point, 48 runs: from 11 s (84 atoms, 3 k-points) to 65 s (140 atoms, 6 k-points) on 16 vCPUs (AMD EPYC), summing to 17 min.", "r²SCAN single point, 6 runs (84 atoms, 2 k-points): 26 to 32 s each on 4 vCPUs (AMD EPYC), summing to 2.9 min.", "r²SCAN DFPT permittivity and Born charges with their ground state (28 atoms, 24 k-points, further k-points of its own for the field's response): 33 s on 16 vCPUs (AMD EPYC).", "phono3py and FourPhonon, phonon Boltzmann transport with three-phonon scattering and randomly sampled four-phonon processes, after a fit of force constants to given forces (28 atoms, 189 three-phonon q-points): 12 min on 16 vCPUs (AMD EPYC).", "Together these used 8.1 vCPU-hours."]}}